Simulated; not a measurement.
{"formula": "ErMoO4Br", "space_group": "P-1", "property": "elastic stiffness", "method": {"name": "r²SCAN, from the stresses under strains of about 1% with the atoms relaxed, at 0 K", "program": "our DFT code", "known_error": "In our tests of r²SCAN on semiconductors and insulators without moments, the bulk modulus was typically 6% from the measured one (167 crystals), and the shear modulus 4%, mostly too high (57)."}, "notes": ["The constants are the independent ones, in Voigt's notation, with x along a and y in the plane of a and b.", "The first three moduli are a polycrystal's, as Hill's means of Reuss's and Voigt's bounds, and they give the sound speeds and the Debye temperature. The hydrostatic bulk modulus is a single crystal's, in the limit of zero pressure. The minimum conductivity is Cahill's estimate of what vibrations alone would carry in the same solid fully disordered, at high temperature, and isn't the crystal's.", "An elastically stable crystal can still have unstable vibrations.", "With 4f held in the core, any softening from those electrons' order or their response to a strain is left out. In our tests on 19 such crystals of trivalent lanthanides, eight of them elements, the bulk modulus was typically 4% from the measured one.", "The remaining notes are on the crystal's structure and ground state.", "Er is calculated as trivalent, with its 4f electrons held in the core, so their moment and levels are left out. Its PAW file is pslibrary's, regenerated with an added f projector that was set by agreement with VASP.", "The gap in r²SCAN is usually too narrow, but the 4f levels that are left out, above all Pr's and Tb's, can really lie inside a wide gap, and make the real one narrower still."], "caution": "The crystal's structure or ground state is in some doubt; see the notes after the results.", "values": {"bulk_modulus_GPa": 57.1, "shear_modulus_GPa": 27.2, "young_modulus_GPa": 70.4, "poisson_ratio": 0.29, "elastically_stable": true, "elastic_constants_GPa": {"C11": 97.8, "C12": 21.6, "C13": 37.9, "C22": 136, "C23": 24.2, "C33": 120, "C44": 15.5, "C55": 29.0, "C66": 18.3, "C14": -2.1, "C15": 6.2, "C16": 6.0, "C24": 3.3, "C25": -2.5, "C26": 3.0, "C34": 3.8, "C35": 3.5, "C36": 1.2, "C45": 1.4, "C46": 1.9, "C56": 4.6}, "density_g_per_cm3": 5.55, "hydrostatic_bulk_modulus_GPa": 56.3, "bulk_modulus_bounds_GPa": [56.3, 57.9], "shear_modulus_bounds_GPa": [23.8, 30.6], "universal_anisotropy_index": 1.4, "bulk_over_shear_modulus": 2.1, "young_moduli_along_x_y_z_GPa": [81.0, 127, 102], "linear_compressibilities_along_x_y_z_per_TPa": [7.35, 5.38, 5.02], "longitudinal_sound_speed_km_per_s": 4.1, "transverse_sound_speed_km_per_s": 2.21, "mean_sound_speed_km_per_s": 2.47, "debye_temperature_K": 284, "minimum_lattice_thermal_conductivity_W_per_m_K": 0.71}, "structure": {"cell": {"a": 6.906, "b": 7.174, "c": 10.743, "alpha": 102.63, "beta": 107.96, "gamma": 95.22}, "sites": [["Er", "2i", 0.1217, 0.3353, 0.2341], ["Er", "2i", 0.1668, 0.0998, 0.7314], ["Mo", "2i", 0.2251, 0.817, 0.1335], ["Mo", "2i", 0.2713, 0.5849, 0.6264], ["O", "2i", 0.0898, 0.0095, 0.1841], ["O", "2i", 0.1483, 0.6289, 0.1988], ["O", "2i", 0.1562, 0.7781, 0.703], ["O", "2i", 0.1544, 0.7364, 0.9576], ["O", "2i", 0.1668, 0.5033, 0.4483], ["O", "2i", 0.2288, 0.393, 0.697], ["O", "2i", 0.463, 0.3458, 0.3318], ["O", "2i", 0.5071, 0.1088, 0.796], ["Br", "2i", 0.2363, -0.0072, 0.478], ["Br", "2i", 0.314, 0.2801, 0.0169]], "relaxed_in": "r²SCAN", "starting_structure": "a calculated one from the Materials Project"}, "ground_state": {"method": "r²SCAN", "program": "our DFT code", "energy_above_hull_meV_per_atom": 0, "magnetic_order_without_4f_moments": "none"}, "notes_on_the_results": {"notes": ["The remaining notes are on the crystal's structure and ground state.", "Learned potentials relaxed some other structures of this formula and put them higher, and DFT didn't calculate them, so one may still be lower."]}, "run_times": {"this_property": ["Our DFT code, r²SCAN relaxation in a fixed cell for the elastic constants, 13 runs (28 atoms, 48 k-points): from 23 s (6 steps) to 2.4 min (5 steps) on 16 vCPUs, summing to 12 min."]}}